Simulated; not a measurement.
{"formula": "Sr2ScIrO6", "space_group": "C2/m", "property": "Bader charges", "method": {"name": "r²SCAN, with Bader's analysis of the density", "program": "our DFT code", "known_error": "In our tests on over 100 crystals, our DFT code's and VASP's mean charges of an element differed by 0.01 e in the median, and by about 0.3 e at most, in perchlorates, where our DFT code's match a calculation with all the electrons."}, "notes": ["A Bader charge is not an oxidation state: in a salt it's usually smaller, and in an alloy it also counts how the atoms share the space.", "Our own script averages the atoms' charges, and gives any maximum of the density on a bond between two like atoms of a non-metal or metalloid to those atoms.", "Electrons between the atoms, as in an electride, count as an atom's unless the density has a maximum there.", "The values leave out spin–orbit coupling.", "The remaining notes are on the crystal's structure and ground state.", "Without a U, r²SCAN can turn an insulating oxide or halide with moments into a metal.", "The magnetic orders were compared without spin–orbit coupling, which is strong on Ir, and can change which is lowest.", "r²SCAN can give a metal moments that are too large, or that the real one lacks, and can choose the wrong order."], "caution": "The crystal's structure or ground state is in some doubt; see the notes after the results.", "values": {"mean_charges_e": {"Sr": 1.63, "Sc": 2.07, "Ir": 2.06, "O": -1.23}, "mean_basin_volumes_Å3": {"Sr": 16.0, "Sc": 8.0, "Ir": 10.9, "O": 12.7}}, "structure": {"cell": {"a": 9.757, "b": 5.629, "c": 5.68, "beta": 125.43}, "sites": [["Sr", "4i", 0.2491, 0, 0.746], ["Sc", "2a", 0, 0, 0], ["Ir", "2d", 0, 0.5, 0.5], ["O", "4i", 0.2573, 0, 0.2042], ["O", "8j", 0.0279, 0.2563, 0.2854]], "relaxed_in": "r²SCAN", "starting_structure": "a calculated one from the Materials Project"}, "ground_state": {"method": "r²SCAN", "program": "our DFT code", "energy_above_hull_meV_per_atom": 0, "magnetic_order": "ferromagnetic"}, "notes_on_the_results": {"notes": ["The remaining notes are on the crystal's structure and ground state.", "By the formula's charges, its Ir has four 5d electrons, and in an octahedron spin–orbit coupling usually leaves such an ion with no moment (J = 0). So the real crystal may well have no moments on Ir, and no order of them. In our tests K₂OsBr₆ and Ba₂YIrO₆ kept their moments even with the coupling, though both are really non-magnetic (Warzanowski et al., doi:10.1103/PhysRevB.108.125120, 2023; and Hammerath et al., arXiv:1707.06027, 2017)."]}, "run_times": {"this_property": ["Our DFT code, r²SCAN single point with Bader charges (10 atoms, 900 k-points, spin-polarised): 38 s on 16 vCPUs (AMD EPYC)."]}}